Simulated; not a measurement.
{"formula": "Sn4AsTe2Se", "space_group": "P2/m", "property": "Mössbauer parameters", "of": {"nucleus": "119Sn"}, "method": {"name": "r²SCAN+rVV10", "program": "dft", "known_error": "In our tests its isomer shifts missed 27 measured ones by 0.12 mm/s on average, and its splittings were typically a quarter off, and too large for tin(II)."}, "notes": ["The parameters are for atoms at rest. Velocities are for the γ ray of 23.87 keV. The splitting has the sign of eQVzz, for the excited level's tabulated quadrupole moment Q of −132 mb (Stone, IAEA, INDC(NDS)-0833, 2021). A site's number counts its element's sites in the structure's order.", "The isomer shift is against CaSnO₃ or SnO₂, from the density at the nucleus by a straight line that is fitted to the measured shifts of 27 sites. How well it ranks similar crystals hasn't been tested.", "Spin–orbit coupling is left out, which can move the gradients at and beside Sn and Te. In our tests it moved some heavy elements' by next to nothing, and Bi's in Bi₂Se₃ by over half."], "values": {"sites": {"Sn1": {"isomer_shift_mm_per_s": 3.33, "quadrupole_splitting_mm_per_s": 0.53, "Vzz_1e21_V_per_m2": -6.44, "asymmetry": 0.01, "Vzz_axis": "along its bonds to As and Te"}, "Sn2": {"isomer_shift_mm_per_s": 3.14, "quadrupole_splitting_mm_per_s": -0.54, "Vzz_1e21_V_per_m2": 6.46, "asymmetry": 0.24, "Vzz_axis": "along its bonds to Se and Te"}}, "mean_isomer_shift_mm_per_s": 3.23}, "structure": {"cell": {"a": 7.442, "b": 4.258, "c": 7.489, "beta": 109.15}, "sites": [["Sn", "2m", 0.2511, 0, 0.7701], ["Sn", "2n", 0.2348, 0.5, 0.2256], ["As", "1a", 0, 0, 0], ["Te", "1f", 0, 0.5, 0.5], ["Te", "1g", 0.5, 0, 0.5], ["Se", "1e", 0.5, 0.5, 0]], "relaxed_in": "r²SCAN+rVV10", "starting_structure": "a calculated one from the Alexandria database"}, "ground_state": {"method": "r²SCAN+rVV10", "program": "dft", "energy_above_hull_meV_per_atom": 41, "magnetic_order": "none"}, "notes_on_the_results": {"notes": ["By Löwdin's projections, Sn1's valence shell holds 1.81 s and 1.95 p electrons, of which the p orbital along the axis of Vzz holds 0.69 electrons, and the two across it 0.63 each on average; Sn2's valence shell holds 1.77 s and 2.00 p electrons, of which the p orbital along the axis of Vzz holds 0.63 electrons, and the two across it 0.69 each on average. These counts move charge from anions to cations, so they compare only between sites with like neighbours, and to about 0.03 electron. In our tests an imbalance of under 0.2 electron followed the gradient poorly. In a few test crystals an s electron was worth about +3.6 mm/s of shift, and a p electron −0.4."]}, "run_times": {"this_property": ["r²SCAN+rVV10 single point with electric field gradients, 2 runs (8 atoms): 16 s (864 k-points) and 34 s (1,760 k-points) on 16 vCPUs (AMD EPYC).", "r²SCAN+rVV10 single point (8 atoms, 384 k-points): 20 s on 16 vCPUs (AMD EPYC).", "Together these used 19 vCPU-minutes."]}}